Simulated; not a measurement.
{"formula": "Na2Sr3Br8", "space_group": "C2/m", "property": "relaxed structure and formation energy", "method": {"name": "r²SCAN+rVV10", "program": "dft"}, "notes": ["A learned potential took the relaxation's first steps, and DFT finished it. No distortion of lower symmetry was looked for, except any that an order of spins or orbitals brings, so the crystal may be unstable against one.", "The hull is built from a list of measured and predicted phases of these elements, in the same method. Most of those were relaxed by a learned potential and then loosely by DFT, which in a few left the potential's cell as it was.", "A label such as Sr1 counts that element's sites, in the structure's order.", "The formation energy is relative to bcc Na, fcc Sr (ferromagnetic in r²SCAN+rVV10, unlike the real metal; the moments lower that metal by about 8 meV per Sr atom) and solid Br₂.", "Our list of phases has no other structure of this formula, so none was compared.", "The gap of a halide in r²SCAN+rVV10 is typically 25 to 35% too narrow, by our tests."], "structure": {"cell": {"a": 13.548, "b": 8.78, "c": 7.669, "beta": 94.5}, "sites": [["Na", "4i", 0.2905, 0, 0.9674], ["Sr", "2a", 0, 0, 0], ["Sr", "4h", 0, 0.2531, 0.5], ["Br", "4i", 0.1235, 0, 0.3438], ["Br", "4i", 0.3804, 0, 0.6481], ["Br", "8j", 0.1322, 0.2315, 0.8425]], "relaxed_in": "r²SCAN+rVV10", "before_relaxation": {"source": "a calculated one from the Alexandria database", "space_group": "C2/m", "cell": {"a": 14.459, "b": 8.914, "c": 7.863, "beta": 99.53}, "sites": [["Na", "4i", 0.2893, 0, 0.9281], ["Sr", "2a", 0, 0, 0], ["Sr", "4h", 0, 0.2543, 0.5], ["Br", "4i", 0.113, 0, 0.3631], ["Br", "4i", 0.3866, 0, 0.6335], ["Br", "8j", 0.1268, 0.2305, 0.86]]}}, "values": {"formation_energy_eV_per_atom": -2.16, "energy_above_hull_meV_per_atom": 72, "cohesive_energy_eV_per_atom": 3.69, "band_gap_eV": 4.97, "gap_is_direct": true, "least_direct_gap_eV": 4.97, "density_g_per_cm3": 3.46, "volume_Å3_per_atom": 34.98, "magnetic_order": "none", "dimensions_of_bonding": 3, "is_polar": false, "nearest_neighbours_Å": {"Na–Br": 2.82, "Sr–Br": 2.98}, "neighbours": {"Na": "5 Br (1 at 2.82, 2 at 2.92 and 2 at 3.05 Å) [NaBr₅ square pyramid]", "Sr1": "6 Br (2 at 3.01 and 4 at 3.02 Å) [SrBr₆ octahedron, angles 85 to 95°]", "Sr2": "6 Br (2 at 2.98, 2 at 3.07 and 2 at 3.08 Å) [SrBr₆ octahedron, angles 85 to 94°]", "Br1": "3 Sr (1 at 3.01 and 2 at 3.08 Å)", "Br2": "1 Na at 2.82 Å and 2 Sr at 2.98 Å", "Br3": "2 Na at 2.92 and 3.05 Å and 2 Sr at 3.02 and 3.07 Å"}, "shortest_distances_of_other_pairs_Å": {"Na–Sr": 3.96}, "lowest_mixture_of_other_formulas": [{"formula": "SrBr2", "space_group": "P4/n", "share_of_atoms": 0.692, "formation_energy_eV_per_atom": -2.424, "structure_is_from": "the Materials Project"}, {"formula": "NaBr", "space_group": "Fm-3m", "share_of_atoms": 0.308, "formation_energy_eV_per_atom": -1.8, "structure_is_from": "the Materials Project"}], "energy_above_that_mixture_meV_per_atom": 72}, "notes_on_the_results": {"notes": ["Through its 5 Br, Na shares edges with 2 Na and 1 Sr, and corners with 8 Sr. Through its 6 Br, Sr1 shares edges with 2 Na and 4 Sr, and corners with 4 Na. Through its 6 Br, Sr2 shares edges with 4 Sr, and corners with 6 Na.", "No moments survive from a start with parallel spins.", "The band gap is direct, at Γ."], "on_the_method": {"known_error": "On compounds with a large volume per atom in our tests, it missed measured formation enthalpies by 0.06 eV per atom and volumes by 1.7% on average. Its competing phases and elements may have used any of our builds. Put on one zero, their energies agreed within 0.13 meV per atom in nine of ten, but about one magnetic run in fifty ended in another state."}}, "run_times": {"relaxation_and_ground_state": ["The learned potential PET-MAD, first guess at the structure, which DFT may not use (13 atoms): 12 s on 4 vCPUs (AMD EPYC).", "r²SCAN+rVV10 single point (13 atoms, 24 k-points, spin-polarised): 39 s on 4 vCPUs (Intel Xeon).", "r²SCAN+rVV10 single point (13 atoms, 90 k-points): 10 s on 16 vCPUs (Intel Xeon).", "r²SCAN+rVV10 relaxation, 2 runs (13 atoms, 24 k-points): 5 s (2 steps) and 15 s (8 steps) on 16 vCPUs (Intel Xeon).", "r²SCAN+rVV10 single point with band energies (13 atoms, 24 k-points, bands at 76 k-points): 14 s on 16 vCPUs (Intel Xeon).", "r²SCAN+rVV10 single point with band energies (13 atoms, 24 k-points, bands at 5 k-points): 15 s on 4 vCPUs (Intel Xeon).", "Together these used 16 vCPU-minutes."]}}